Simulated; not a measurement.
{"formula": "Ru2Ir3Zn", "space_group": "P4/mmm", "property": "electric field gradients and quadrupole couplings", "method": {"name": "r²SCAN", "program": "dft", "known_error": "These runs use's own PAW data, which differ from the ground state's."}, "notes": ["The gradients are for atoms at rest. Vzz is the tensor's principal value of largest size. A coupling is the size of eQVzz/h, for the isotope's tabulated quadrupole moment Q (Stone, IAEA, INDC(NDS)-0833, 2021). A site's number counts its element's sites in the structure's order.", "Spin–orbit coupling is left out, which can move the gradients at and beside Ir. In our tests it moved some heavy elements' by next to nothing, and Bi's in Bi₂Se₃ by over half."], "caution": "Some of these results are doubtful; see the notes after them.", "values": {"sites": {"Ru": {"Vzz_1e21_V_per_m2": -3.03, "asymmetry": 0.0, "isotope": "101Ru", "quadrupole_coupling_size_MHz": 33.7, "highest_NQR_line_MHz": 10.1}, "Ir1": {"Vzz_1e21_V_per_m2": 1.11, "asymmetry": 0.0, "Vzz_axis": "along c", "isotope": "191Ir", "quadrupole_coupling_size_MHz": 21.8, "highest_NQR_line_MHz": 10.9}, "Ir2": {"Vzz_1e21_V_per_m2": 10.8, "asymmetry": 0.0, "Vzz_axis": "along c", "isotope": "191Ir", "quadrupole_coupling_size_MHz": 213, "highest_NQR_line_MHz": 107}, "Zn": {"Vzz_1e21_V_per_m2": -3.41, "asymmetry": 0.0, "isotope": "67Zn", "quadrupole_coupling_size_MHz": 10.1, "highest_NQR_line_MHz": 3.02}}}, "structure": {"cell": {"a": 2.711, "c": 11.32}, "sites": [["Ru", "2g", 0, 0, 0.1704], ["Ir", "1c", 0.5, 0.5, 0], ["Ir", "2h", 0.5, 0.5, 0.3298], ["Zn", "1b", 0, 0, 0.5]], "relaxed_in": "r²SCAN", "starting_structure": "a calculated one from the Alexandria database"}, "ground_state": {"method": "r²SCAN", "program": "dft", "energy_above_hull_meV_per_atom": 24, "magnetic_order": "none"}, "notes_on_the_results": {"notes": ["At Ir1, a coarser mesh of k-points changes the gradient by 17%.", "By Löwdin's projections in the DFT code, Ir1's d orbitals hold 7.83 electrons, and dxy + dx²−y² − (dxz + dyz)/2 − dz² is +0.01, with z along the axis of Vzz; Ir2's d orbitals hold 8.03 electrons, and dxy + dx²−y² − (dxz + dyz)/2 − dz² is −0.12, with z along the axis of Vzz. These counts move charge from anions to cations, so they compare only between sites with like neighbours, and to about 0.03 electron. A positive imbalance makes Vzz more positive, but uneven p orbitals, which aren't counted, often outweigh it.", "The gradient at Ir1 and Ir2 is less sure than the known error says.", "At Ru and Zn, a coarser mesh of k-points may change the gradient by up to a quarter, or by 0.04 × 10²¹ V/m² where it is small."]}, "run_times": {"this_property": ["r²SCAN single point with electric field gradients (6 atoms, 4,410 k-points): 73 s on 4 vCPUs (Intel Xeon).", "r²SCAN single point with electric field gradients on a coarser k-mesh as a check (6 atoms, 2,312 k-points): 23 s on 4 vCPUs (Intel Xeon).", "r²SCAN single point (6 atoms, 972 k-points): 16 s on 4 vCPUs (AMD EPYC).", "Together these used 7.5 vCPU-minutes."]}}